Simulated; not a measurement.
{"formula": "BaSrMgSbAs", "space_group": "Cmc2_1", "property": "electronic permittivity and Born charges", "method": {"name": "HSE06 perturbation theory, with the ions held, on the structure from r²SCAN+rVV10", "program": "dft", "known_error": "In our tests of HSE06 on 19 crystals without moments, the electronic permittivity was typically 2% from the measured one, and at worst 35% too low."}, "notes": ["The indices and the reflectance, at normal incidence, hold well below the gap and above the vibrations, and the polarisability is by Clausius and Mossotti's relation. A single permittivity is a mean over directions, and the single index and the reflectance follow from the mean electronic permittivity. The principal indices are listed lowest first, and the birefringence is their spread.", "Tensors have x along a and y in the plane of a and b, and a Born tensor is that of the atom at its site's listed position, with a row for each direction of the field.", "The structure's stability wasn't tested in HSE06.", "The values leave out spin–orbit coupling.", "The remaining notes are on the crystal's structure and ground state.", "Without spin–orbit coupling, a narrow gap in r²SCAN+rVV10 of a compound of Sb, Te, Hg or Tl can be too wide as well as too narrow."], "caution": "Some of these results are doubtful; see the notes after them.", "values": {"electronic_permittivity": 8.28, "refractive_index": 2.88, "principal_refractive_indices": [2.832, 2.887, 2.912], "birefringence": 0.081, "reflectance_below_the_gap": 0.234, "electronic_polarisability_Å3_per_formula_unit": 28.0, "electronic_permittivity_tensor": [[8.48, 0, 0], [0, 8.02, 0], [0, 0, 8.33]], "born_charges_e": [{"site": "Ba", "mean": 2.21, "tensor": [[2.26, 0, 0], [0, 1.59, -0.01], [0, -0.1, 2.79]]}, {"site": "Sr", "mean": 2.28, "tensor": [[2.28, 0, 0], [0, 2.82, -0.62], [0, -0.54, 1.74]]}, {"site": "Mg", "mean": 1.77, "tensor": [[2.08, 0, 0], [0, 1.44, -0.03], [0, 0.25, 1.78]]}, {"site": "Sb", "mean": -3.08, "tensor": [[-3.08, 0, 0], [0, -2.77, 0.46], [0, 0.01, -3.4]]}, {"site": "As", "mean": -3.18, "tensor": [[-3.54, 0, 0], [0, -3.07, -0.3], [0, 0, -2.91]]}]}, "structure": {"cell": {"a": 4.587, "b": 16.967, "c": 8.522}, "sites": [["Ba", "4a", 0, 0.0499, 0], ["Sr", "4a", 0, 0.2108, 0.3582], ["Mg", "4a", 0, 0.4008, 0.1473], ["Sb", "4a", 0, 0.4358, 0.8065], ["As", "4a", 0, 0.1755, 0.7173]], "relaxed_in": "r²SCAN+rVV10", "starting_structure": "a calculated one from the Open Quantum Materials Database"}, "ground_state": {"method": "r²SCAN+rVV10", "program": "dft", "energy_above_hull_meV_per_atom": 50, "magnetic_order": "none"}, "notes_on_the_results": {"notes": ["Those differ slightly, which adds to the error of any difference between the runs, and can by itself fail a check.", "The field's first k-mesh was too coarse, so HSE06's response is from a finer one.", "Where the gap without exact exchange is narrow or closed, as it is here, HSE06's electronic permittivity can be far off."]}, "run_times": {"this_property": ["HSE06 single point (10 atoms, 24 k-points): 19 s on 16 vCPUs (AMD EPYC).", "HSE06 DFPT permittivity and Born charges with their ground state (10 atoms, 24 k-points): 8.7 min on 32 vCPUs (AMD EPYC).", "r²SCAN DFPT permittivity and Born charges with their ground state (10 atoms, 24 k-points): 70 s on 16 vCPUs (AMD EPYC).", "r²SCAN DFPT permittivity and Born charges with their ground state (10 atoms, 80 k-points, further k-points of its own for the field's response): 59 s on 16 vCPUs (AMD EPYC).", "HSE06 DFPT permittivity and Born charges with their ground state (10 atoms, 108 k-points, further k-points of its own for the field's response): 6.3 min on 32 vCPUs (AMD EPYC).", "Together these used 8.7 vCPU-hours."]}}